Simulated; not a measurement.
{"formula": "Ca2FeOsO6", "space_group": "P2_1/c", "property": "lattice thermal conductivity", "of": {"temperature_K": 600}, "method": {"name": "the phonons' Boltzmann equation with three-phonon, four-phonon and isotope scattering but none by spins, and wave-like tunnelling between branches, on forces from r²SCAN+U", "program": "The DFT code, phono3py 4.13 and FourPhonon 1.3, with our own scripts for the force constants", "known_error": "In our test of r²SCAN near 300 K on 7 crystals with such strongly damped phonons, it was typically a factor of 1.4 from the measured value, and mostly too low. None of those was a metal or a magnet, or held hydrogen."}, "notes": ["The crystal is taken as perfectly ordered, and any mixing of its elements on one kind of site, as in a solid solution, would usually lower the conductivity, and greatly if their masses differ widely.", "The conductivity is a mean over directions, for the perfect lattice as it is at 0 K, whether or not that survives to this temperature.", "The force constants were fitted to the forces in 70 randomly displaced supercells, with Born charges found by perturbation theory with PBEsol+U, on the crystal as relaxed in that, with a U of 3.5 eV on Fe and 2.5 eV on Os.", "The forces are those of the ferrimagnetic state that was calculated, at 0 K. Heat that the spins carry is left out, and so is their scattering of phonons. That scattering would lower the lattice's part, above all where the spins are disordered. In our test at 300 K, MnF₂, MnO and MnTe, and NiO and Fe₂O₃ with a U, came out at 0.7 to 1.4 times their measured conductivities, but Cr₂O₃ at 3.4 times.", "The strongest bonds set the cubic forces' share, which says little of a loosely held atom.", "The carriers' medians are weighted by the heat that each mode carries, and that of the free path needn't be the product of the other two. These medians follow whichever modes still carry the heat, so more scattering can raise them.", "Branches are counted from the lowest at each wavevector.", "The phonons' mesh has 315 wavevectors, and a listed mode's share of the heat is that of all its equivalent wavevectors together. The modes nearest Γ also stand for the longer waves that the mesh misses, so their shares, and those of the lowest frequencies, depend on the mesh.", "Tunnelling between branches is in the conductivity, and is left out of the shares of the heat and of the medians.", "An element's sites are numbered in the order in which the structure lists them.", "The heat capacity and the diffusivity too are the vibrations' alone.", "Wavevectors q are in the reciprocal axes of the conventional cell.", "The values leave out spin–orbit coupling.", "The remaining notes are on the crystal's structure and ground state.", "With spin–orbit coupling a gap in r²SCAN+U is usually too narrow, so it needn't be nearer the real one than the gap without.", "The magnetic orders were compared without spin–orbit coupling, which is strong on Os, and can change which is lowest.", "r²SCAN+U can choose the wrong magnetic order, or give one to a crystal that really has none."], "caution": "Some of these results are doubtful; see the notes after them.", "structure": {"cell": {"a": 5.372, "b": 5.528, "c": 9.359, "beta": 125.01}, "sites": [["Ca", "4e", 0.2366, 0.0534, 0.7493], ["Fe", "2a", 0, 0, 0], ["Os", "2d", 0.5, 0, 0.5], ["O", "4e", 0.16, 0.2005, 0.4539], ["O", "4e", 0.2557, 0.7085, 0.4522], ["O", "4e", 0.3439, 0.0265, 0.2536]], "relaxed_in": "r²SCAN+U (U = 2.5 eV on Fe)", "starting_structure": "a calculated one from the Materials Project"}, "values": {"conductivity_W_per_m_K": 3.0, "conductivity_by_axis_W_per_m_K": {"a": 2.9, "b": 2.8, "c": 3.1}, "principal_conductivities_W_per_m_K": [2.8, 2.9, 3.2], "isotopically_pure_conductivity_W_per_m_K": 3.0, "conductivity_in_100_nm_grains_W_per_m_K": 2.6, "conductivity_by_axis_within_one_100_nm_grain_W_per_m_K": {"a": 2.5, "b": 2.5, "c": 2.6}, "frequency_below_which_heat_is_carried_in_100_nm_grains_cm-1": {"50%": 81, "90%": 233}, "percent_of_heat_by_the_lowest_three_branches_in_100_nm_grains": 68, "lattice_thermal_diffusivity_mm2_per_s": 0.88, "isochoric_heat_capacity_MJ_per_m3_K": 3.4, "heat_carriers": {"median_free_path_nm": 15, "median_speed_km_per_s": 3.3, "median_lifetime_ps": 3.7, "percent_of_heat_capacity_that_carries_half_the_heat": 0.53}, "frequency_below_which_heat_is_carried_cm-1": {"50%": 76, "90%": 203}, "percent_of_heat_by_frequency_cm-1": {"0 to 50": 22, "50 to 100": 50, "100 to 150": 12, "150 to 200": 5, "200 to 250": 3, "250 to 300": 2, "300 to 350": 2, "over 350": 4}, "percent_of_heat_by_branch": {"1": 23, "2": 24, "3": 27, "4": 4, "5": 3, "6": 1, "7 to 60": 18}, "modes_that_carry_the_most_heat": [{"branch": 3, "at": "q = (1/9, 0, −1/5)", "equivalent_wavevectors": 2, "frequency_cm-1": 52, "speed_km_per_s": 6.4, "lifetime_ps": 12, "percent_of_heat": 4.2}, {"branch": 3, "at": "q = (1/9, 0, 0)", "equivalent_wavevectors": 2, "frequency_cm-1": 56, "speed_km_per_s": 6.5, "lifetime_ps": 10, "percent_of_heat": 4.0}, {"branch": 3, "at": "q = (0, 1/7, 1/5)", "equivalent_wavevectors": 4, "frequency_cm-1": 84, "speed_km_per_s": 6.4, "lifetime_ps": 5.5, "percent_of_heat": 3.7}, {"branch": 3, "at": "q = (0, 1/7, 0)", "equivalent_wavevectors": 2, "frequency_cm-1": 58, "speed_km_per_s": 6.4, "lifetime_ps": 6.6, "percent_of_heat": 2.9}, {"branch": 3, "at": "q = (0, 0, 1/5)", "equivalent_wavevectors": 2, "frequency_cm-1": 61, "speed_km_per_s": 6.7, "lifetime_ps": 6.2, "percent_of_heat": 2.6}, {"branch": 3, "at": "q = (1/9, 1/7, 0)", "equivalent_wavevectors": 4, "frequency_cm-1": 82, "speed_km_per_s": 6.2, "lifetime_ps": 3.8, "percent_of_heat": 2.4}, {"branch": 2, "at": "q = (0, 1/7, 0)", "equivalent_wavevectors": 2, "frequency_cm-1": 34, "speed_km_per_s": 3.9, "lifetime_ps": 14, "percent_of_heat": 2.3}, {"branch": 1, "at": "q = (0, 0, 1/5)", "equivalent_wavevectors": 2, "frequency_cm-1": 31, "speed_km_per_s": 3.5, "lifetime_ps": 19, "percent_of_heat": 2.2}], "heat_capacity_weighted_anharmonic_linewidth_percent_of_frequency": 5.3, "cubic_forces_at_classical_thermal_displacements_percent_of_harmonic": 23, "four_phonon_percent_of_heat_carrying_phonons_scattering": 12, "tunnelling_percent_of_conductivity": 26}, "ground_state": {"method": "r²SCAN+U", "program": "dft", "energy_above_hull_meV_per_atom": 0, "magnetic_order": "ferrimagnetic"}, "notes_on_the_results": {"notes": ["The direction of the lowest principal value lies along b.", "The conductivity would be 11% higher without four-phonon scattering, and unchanged in the relaxation-time approximation.", "Our own correction for the longest sound waves, which phono3py's mesh samples poorly, gives 13% of the conductivity.", "The grains' walls are taken to scatter every phonon. The conductivity in grains includes 0.79 W/(m K) of tunnelling, which was calculated again with the walls' scattering added to the modes' widths. The values by axis within one grain include tunnelling.", "Tunnelling isn't calculated again for the mean values without four-phonon scattering and with one isotope of each element, but is held at 0.79 W/(m K).", "By the fitted force constants, the lowest optical mode at Γ is 100 cm⁻¹, moving the atoms mostly along a, with 59% of its kinetic energy on Os, 20% on O (10% on O1) and 16% on Ca; and the lowest mode of the waves that double the cell, at q = (0, 0, 1/2), is 72 cm⁻¹, moving the atoms mostly along a, with 49% of its kinetic energy on Os, 22% on O, 17% on Ca and 12% on Fe. A mode can be low because its atoms are heavy, so these shares needn't show which atom is held most loosely.", "At 600 K its phonons are strongly damped. Heat then also shifts their frequencies, which is left out, and can change the value by a third or more.", "A separate calculation of its harmonic spectrum, by frozen waves, found no imaginary mode at its own wavevectors.", "The remaining notes are on the crystal's structure and ground state.", "The crystal has moments on Os, which has no U, and in our tests on such compounds the gap in r²SCAN+U was typically a third of HSE06's."]}, "run_times": {"this_property": ["Drawing of randomly displaced supercells: 2 s on 4 vCPUs (AMD EPYC).", "r²SCAN+U single point, 74 runs (spin-polarised): from 16 s (60 atoms, 9 k-points) to 96 s (100 atoms, 18 k-points) on 16 vCPUs (AMD EPYC), summing to 50 min.", "PBEsol+U single point (20 atoms, 36 k-points, spin-polarised): 16 s on 4 vCPUs (AMD EPYC).", "PBEsol+U single point (20 atoms, 200 k-points, spin-polarised): 17 s on 16 vCPUs (AMD EPYC).", "PBEsol+U relaxation (20 atoms, 36 k-points, spin-polarised, 5 steps): 13 s on 16 vCPUs (AMD EPYC).", "PBEsol+U single point with band energies, 3 runs (20 atoms, 200 k-points, spin-polarised): from 16 s (bands at 59 k-points) to 33 s (bands at 183 k-points) on 16 vCPUs (AMD EPYC), summing to 66 s.", "PBEsol+U DFPT permittivity and Born charges with their ground state (20 atoms, 96 k-points, further k-points of its own for the field's response, spin-polarised): 2.1 min on 16 vCPUs (AMD EPYC).", "phono3py and FourPhonon, phonon Boltzmann transport with three-phonon scattering and randomly sampled four-phonon processes, after a fit of force constants to given forces (20 atoms, 315 three-phonon q-points): 6.0 min on 16 vCPUs (AMD EPYC).", "Together these used 16 vCPU-hours."]}}